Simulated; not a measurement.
{"formula": "Mg4Ta2O9", "space_group": "P-3c1", "property": "a U for most anions' p and metals' d shells, and the gap", "method": {"name": "ACBN0, starting from the crystal as relaxed in r²SCAN", "program": "Octopus 16.4; Quantum ESPRESSO 7.5", "run_in": "PBEsol+U by ACBN0", "as_run": ["Octopus calculated a U, less its J, for each shell below, from its own orbitals and occupations by ACBN0, self-consistently in PBEsol, without spin or spin–orbit coupling and with no atom moved."], "by_quantity": ["band gap: PBEsol with ACBN0's U's"], "in_general": "ACBN0 gives most anions' p shells and most metals' filled or filling d shells a U, from their Hartree–Fock energy, self-consistently in PBEsol without spin–orbit coupling. Its orbitals aren't orthogonalised, which can change gaps by 1 eV. A magnet starts from its ground state's order, and its orbitals' states aren't searched. On 67 crystals, four magnetic, our tests missed measured gaps by 0.5 eV on average, and by up to 2.4. Octopus calculates the U's and the bands, and Quantum ESPRESSO checks the gap with the same U's. Our own scripts read the gaps from them."}, "notes": ["Octopus calculated a U, less its J, for each shell below, from its own orbitals and occupations by ACBN0, self-consistently in PBEsol, without spin or spin–orbit coupling and with no atom moved.", "The band edges were sought on the k-mesh, and at the ground state's own edges and nearest valleys."], "values": {"band_gap_by_ACBN0_in_eV": 6.14, "mean_U_of_the_most_electronegative_anion's_p_shell_by_ACBN0_in_eV": 9.2}, "structure": {"cell": {"a": 5.155, "c": 14.029}, "sites": [["Mg", "4d", "1/3", "2/3", 0.0162], ["Mg", "4d", "1/3", "2/3", 0.3094], ["Ta", "4c", 0, 0, 0.1427], ["O", "6f", 0.2885, 0, 0.25], ["O", "12g", 0.0287, 0.3467, 0.9153]], "relaxed_in": "r²SCAN", "starting_structure": "a measured one from the Crystallography Open Database"}, "notes_on_the_results": {"notes": ["Hubbard U: Ta 5d 0.50, O1 2p 9.19 and O2 2p 9.16 eV. No other shell gets one. A state counts towards a U by its share on that shell, so the U is smaller, often by half, where the shell's band mixes with another.", "Band gap: those U's give 6.14 eV (Quantum ESPRESSO, which checks it, gives 6.18 eV). It is direct. In plain PBEsol, on the same structure, the gap is 4.29 eV."]}, "run_times": {"this_calculation": ["Octopus, PBEsol ACBN0 self-consistent DFT+U ground state with a second run without U (30 atoms, 32 k-points, 30×30×84 real-space grid): 2.0 h on 32 vCPUs (Intel Xeon)."]}}